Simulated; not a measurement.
{"formula": "Bi2(CO3)3", "space_group": "I2_13", "property": "electronic permittivity and Born charges", "method": {"name": "HSE06 perturbation theory, with the ions held, on the structure from r²SCAN", "program": "dft", "known_error": "In our tests of HSE06 on 19 crystals without moments, the electronic permittivity was typically 2% from the measured one, and at worst 35% too low."}, "notes": ["The indices and the reflectance, at normal incidence, hold well below the gap and above the vibrations, and the polarisability is by Clausius and Mossotti's relation.", "Tensors have x along a and y in the plane of a and b, and a Born tensor is that of the atom at its site's listed position, with a row for each direction of the field. An element's sites are numbered in the structure's order.", "The structure's stability wasn't tested in HSE06.", "The values leave out spin–orbit coupling.", "The remaining notes are on the crystal's structure and ground state.", "With spin–orbit coupling a gap in r²SCAN is usually too narrow, so it needn't be nearer the real one than the gap without."], "structure": {"cell": {"a": 9.42}, "sites": [["Bi", "8a", 0.0311, 0.0311, 0.0311], ["C", "12b", 0.3332, 0, 0.25], ["O", "12b", 0.4684, 0, 0.25], ["O", "24c", 0.0006, 0.1307, 0.2668]], "relaxed_in": "r²SCAN", "starting_structure": "a guess, made by putting other elements into another crystal's structure, and relaxing or resizing it with learned potentials"}, "values": {"electronic_permittivity": 3.21, "refractive_index": 1.79, "principal_refractive_indices": [1.792, 1.792, 1.792], "birefringence": 0.0, "reflectance_below_the_gap": 0.081, "electronic_polarisability_Å3_per_formula_unit": 21.2, "electronic_permittivity_tensor": [[3.21, 0, 0], [0, 3.21, 0], [0, 0, 3.21]], "born_charges_e": [{"site": "Bi", "mean": 5.01, "tensor": [[5.01, -0.27, -0.36], [-0.36, 5.01, -0.27], [-0.27, -0.36, 5.01]]}, {"site": "C", "mean": 2.22, "tensor": [[2.13, 0, 0], [0, 0.39, -0.7], [0, 0.02, 4.13]]}, {"site": "O1", "mean": -1.73, "tensor": [[-1.96, 0, 0], [0, -0.42, 0.32], [0, 0.24, -2.81]]}, {"site": "O2", "mean": -1.92, "tensor": [[-0.52, 0.56, 0.11], [0.12, -2.95, -0.56], [0.01, -0.57, -2.28]]}]}, "ground_state": {"method": "r²SCAN", "program": "dft", "energy_above_hull_meV_per_atom": 0, "magnetic_order": "none"}, "notes_on_the_results": {"notes": ["The remaining notes are on the crystal's structure and ground state.", "Without spin–orbit coupling, a wide gap in r²SCAN of an oxide of Bi is typically within about 10% of the measured edge of absorption."]}, "run_times": {"this_property": ["HSE06 single point (28 atoms, 2×2×2 k-mesh): 13 s on 16 vCPUs (AMD EPYC).", "HSE06 DFPT permittivity and Born charges with their ground state (28 atoms, 2×2×2 k-mesh, further k-points of its own for the field's response): 56 s on 16 vCPUs (AMD EPYC).", "Together these used 18 vCPU-minutes."]}}